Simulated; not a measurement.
{"formula": "Cu3AmS3", "space_group": "P-31m", "property": "electric field gradients and quadrupole couplings", "method": {"name": "r²SCAN", "program": "dft", "known_error": "In our tests on 74 crystals, none a known magnet or with a U, 83 quadrupole couplings lay typically 10% from the measured ones, but small ones can be far off, and in four salts with nearly degenerate d orbitals Fe's Mössbauer splittings were mostly 1.6 to 3 times too large."}, "notes": ["The gradients are for atoms at rest. Vzz is the tensor's principal value of largest size. A coupling is the size of eQVzz/h, for the isotope's tabulated quadrupole moment Q (Stone, IAEA, INDC(NDS)-0833, 2021).", "Spin–orbit coupling is left out, which can move the gradients at and beside Am. In our tests it moved some heavy elements' by next to nothing, and Bi's in Bi₂Se₃ by over half.", "The gradients are those of the magnetic state, whose order, uneven filling of the orbitals or slight distortion can give a site a gradient or an asymmetry that the structure's symmetry forbids. Where it makes a site's atoms differ, the largest is given. An NQR line leaves out the hyperfine field of that order, which would split it.", "The remaining notes are on the crystal's structure and ground state.", "Nearly all the compounds of Am from which the hull is built are copies of like elements' compounds, so a missing competing phase is likelier than usual.", "A partly filled 5f shell has several states in r²SCAN, and a calculation can end in one that is up to 0.1 eV per atom above the lowest, with another gap and another ranking of the magnetic orders. In our tests against measurement, r²SCAN bound trivalent americium too weakly, by about 0.8 eV for each Am atom, and tetravalent by 0.4. So it can make americium divalent where it really isn't.", "The ground state's moments on americium are the spins alone, without the orbital moments that spin–orbit coupling brings. In trivalent americium, the usual kind, the orbital moment cancels the spin, so americium may really have no moment.", "r²SCAN puts the filled 5f levels of americium too high and the empty ones too low, which can close a gap, and then makes its magnetic order unreliable.", "r²SCAN can give a metal moments that are too large, or that the real one lacks, and can choose the wrong order."], "caution": "Some of these results are doubtful; see the notes after them.", "values": {"sites": {"Cu": {"Vzz_1e21_V_per_m2": 1.55, "asymmetry": 0.28, "Vzz_axis": "at 58° to its shortest bond (to S)", "isotope": "63Cu", "quadrupole_coupling_size_MHz": 8.26, "highest_NQR_line_MHz": 4.18}, "Am": {"Vzz_1e21_V_per_m2": null}, "S": {"Vzz_1e21_V_per_m2": 1.16, "asymmetry": 0.12, "isotope": "33S", "quadrupole_coupling_size_MHz": 1.94, "highest_NQR_line_MHz": 0.974}}}, "structure": {"cell": {"a": 6.671, "c": 6.553}, "sites": [["Cu", "6k", 0.3373, 0, 0.3739], ["Am", "2c", "1/3", "2/3", 0], ["S", "6k", 0.3321, 0, 0.738]], "relaxed_in": "r²SCAN", "starting_structure": "a guess, made by putting other elements into another crystal's structure, with its cell estimated from like compounds, by learned potentials and a fit to DFT's volumes"}, "ground_state": {"method": "r²SCAN", "program": "dft", "energy_above_hull_meV_per_atom": 0, "magnetic_order": "ferromagnetic"}, "notes_on_the_results": {"notes": ["In 10²¹ V/m², Vzz comes out as −6.54 (asymmetry 0.00) at Am. That isn't given as a value, since the f shell may be partly filled, and this calculation can't be relied on for which of its orbitals are filled.", "By Löwdin's projections, Cu's d orbitals hold 9.77 electrons, and dxy + dx²−y² − (dxz + dyz)/2 − dz² is +0.03, with z along the axis of Vzz. These counts move charge from anions to cations, so they compare only between sites with like neighbours, and to about 0.03 electron. A positive imbalance makes Vzz more positive, but uneven p orbitals, which aren't counted, often outweigh it.", "At S, a coarser mesh of k-points may change the gradient by up to a quarter, or by 0.04 × 10²¹ V/m² where it is small."]}, "run_times": {"this_property": ["r²SCAN single point with electric field gradients, 2 runs (14 atoms, spin-polarised): 53 s (8×8×8 k-mesh) and 2.1 min (10×10×10 k-mesh) on 16 vCPUs (Intel Xeon).", "r²SCAN single point (14 atoms, 8×8×8 k-mesh, spin-polarised): 99 s on 16 vCPUs (Intel Xeon).", "Together these used 74 vCPU-minutes."]}}